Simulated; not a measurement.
{"formula": "Y3CuGa12", "space_group": "P4/mmm", "property": "Bader charges", "method": {"name": "r²SCAN, with Bader's analysis of the density", "program": "our DFT code", "known_error": "In our tests on over 100 crystals, our DFT code's and VASP's mean charges of an element differed by 0.01 e in the median, and by about 0.3 e at most, in perchlorates, where our DFT code's match a calculation with all the electrons."}, "notes": ["Sites are numbered by element in the order of the structure's list, and are given only where an element's atoms differ by 0.05 e or more.", "A Bader charge is not an oxidation state: in a salt it's usually smaller, and in an alloy it also counts how the atoms share the space.", "Our own script averages the atoms' charges, and gives any maximum of the density on a bond between two like atoms of a non-metal or metalloid to those atoms.", "Electrons between the atoms, as in an electride, count as an atom's unless the density has a maximum there."], "structure": {"cell": {"a": 4.166, "c": 16.873}, "sites": [["Y", "1a", 0, 0, 0], ["Y", "2g", 0, 0, 0.2634], ["Cu", "1b", 0, 0, 0.5], ["Ga", "1c", 0.5, 0.5, 0], ["Ga", "1d", 0.5, 0.5, 0.5], ["Ga", "2h", 0.5, 0.5, 0.2412], ["Ga", "4i", 0, 0.5, 0.1303], ["Ga", "4i", 0, 0.5, 0.3961]], "relaxed_in": "r²SCAN", "starting_structure": "a calculated one from the Alexandria database"}, "values": {"mean_charges_e": {"Y": 1.5, "Cu": -0.1, "Ga": -0.37}, "charges_of_unlike_sites_e": {"Ga1": -0.48, "Ga2": -0.17, "Ga3": -0.56, "Ga4": -0.47, "Ga5": -0.19}, "mean_basin_volumes_Å3": {"Y": 15.4, "Cu": 14.0, "Ga": 19.4}}, "ground_state": {"method": "r²SCAN", "program": "our DFT code", "energy_above_hull_meV_per_atom": 97, "magnetic_order": "none"}, "run_times": {"this_property": ["Our DFT code, r²SCAN single point with Bader charges (16 atoms, 288 k-points): 81 s on 4 vCPUs (Intel Xeon)."]}}